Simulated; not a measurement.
{"formula": "ZnGeP2", "space_group": "I-42d", "property": "the elastic constants, and the bulk, shear and Young's moduli", "method": {"name": "small strains, starting from the crystal as relaxed in rev-vdW-DF2", "program": "VASP 6.6.1", "run_in": "rev-vdW-DF2", "as_run": ["VASP strained the relaxed crystal, in rev-vdW-DF2."], "in_general": "The cell is strained slightly along each independent direction, its atoms are relaxed, and the elastic constants are read from the stresses, in the ground state's own method and magnetic order. The moduli are Hill's means for a dense polycrystal at 0 K. They say how a perfect crystal gives at first, and nothing of when it yields or breaks. Our DFT code, VASP or ABINIT gives the forces and stresses, and our own scripts fit the constants to them. Outside our DFT code they also relax the atoms, and they correct VASP's stress for its cutoff."}, "notes": ["VASP strained the relaxed crystal, in rev-vdW-DF2."], "structure": {"cell": {"a": 5.472, "c": 10.786}, "sites": [["Zn", "4a", 0, 0, 0], ["Ge", "4b", 0, 0, 0.5], ["P", "8d", 0.2527, 0.25, 0.125]], "relaxed_in": "rev-vdW-DF2", "starting_structure": "a measured one from the Crystallography Open Database"}, "values": {"bulk_modulus_in_GPa": 77, "shear_modulus_in_GPa": 49, "Young's_modulus_in_GPa": 122}, "notes_on_the_results": {"notes": ["Elastic constants in GPa (atoms relaxed under strains of about 1%, x along a and y in the plane of a and b): C₁₁ = 122, C₁₂ = 53.5, C₁₃ = 54.8, C₃₃ = 121, C₄₄ = 63.6, C₆₆ = 62.8.", "A polycrystal, by Hill's mean: bulk modulus 76.9 GPa, shear modulus 49.2 GPa, Young's modulus 122 GPa, Poisson's ratio 0.24."]}, "run_times": {"this_calculation": ["The learned potential PET-OMat, finite-difference Hessian to precondition DFT's relaxation, 4 runs (8 atoms): 10 s each on 4 vCPUs (AMD EPYC), summing to 40 s.", "VASP, rev-vdW-DF2 relaxation in a fixed cell for the elastic constants, 4 runs (8 atoms, 147 k-points): from 77 s (2 steps) to 2.2 min (3 steps) on 16 vCPUs, summing to 7.0 min.", "Together these used 1.9 vCPU-hours."]}}